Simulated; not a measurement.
{"formula": "Li2CaNiH8", "space_group": "P-3m1", "property": "effective masses", "method": {"name": "r²SCAN without spin–orbit coupling or phonons, as the bare bands' conductivity masses, averaged over each edge's carriers at 300 K", "program": "The DFT code and BoltzTraP2 26.3.1", "known_error": "We have no test on the edges of a gap that may lie between d levels, whose masses depend strongly on the functional."}, "notes": ["A carrier's mass is the harmonic mean over directions.", "The distance to the next band is the least at one k-point, among the states within 0.1 eV of the edge."], "caution": "Some of these results are doubtful; see the notes after them.", "values": {"electron_mass_mₑ": 0.47, "electron_density_of_states_mass_mₑ": 0.97, "effective_density_of_conduction_states_at_300_K_per_cm3": 2.4e+19, "conduction_bottom_at": "M", "distance_to_the_next_conduction_band_eV": 2.17, "hole_mass_mₑ": 0.52, "hole_masses_by_direction_mₑ": {"in the ab plane": 0.41, "along c": 1.2}, "hole_density_of_states_mass_mₑ": 0.56, "effective_density_of_valence_states_at_300_K_per_cm3": 1.1e+19, "valence_top_at": "Γ", "distance_to_the_next_valence_band_eV": 2.52}, "structure": {"cell": {"a": 4.299, "c": 6.319}, "sites": [["Li", "2d", "1/3", "2/3", 0.366], ["Ca", "1a", 0, 0, 0], ["Ni", "1b", 0, 0, 0.5], ["H", "2d", "1/3", "2/3", 0.0778], ["H", "6i", 0.1605, 0.8395, 0.6379]], "relaxed_in": "r²SCAN", "starting_structure": "a calculated one from the Alexandria database"}, "ground_state": {"method": "r²SCAN", "program": "dft", "energy_above_hull_meV_per_atom": 50, "magnetic_order": "none"}, "notes_on_the_results": {"notes": ["The gap of these bands, 0.13 eV, is well under HSE06's with spin–orbit coupling, 0.74, but HSE06 can overstate the gaps of such compounds, so either may be the nearer.", "The remaining notes are on the crystal's structure and ground state.", "In r²SCAN, a gap as narrow as this crystal's is often half the real one, or less."]}, "run_times": {"this_property": ["r²SCAN single point with band energies, 2 runs (12 atoms, 245 k-points): 6 s (bands at 157 k-points) and 7 s (bands at 80 k-points) on 4 vCPUs (Intel Xeon).", "r²SCAN single point with band energies, 3 runs (12 atoms, 245 k-points): from 5 s (bands at 176 k-points) to 8 s (bands at 320 k-points) on 16 vCPUs (Intel Xeon), summing to 18 s.", "BoltzTraP2, band interpolation and Boltzmann transport (12 atoms, 2 bands, 373 irreducible k-points): 9 s on 4 vCPUs (AMD EPYC).", "Together these used 6.3 vCPU-minutes."]}}